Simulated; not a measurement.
{"formula": "SiC", "space_group": "P6_3mc", "property": "a dopant's or impurity's charge states, levels and formation energy", "of": {"defect": "Ga on C's site", "site": ["C", "2b", "1/3", "2/3", 0.4381]}, "series": ["Guests on C's site in SiC (P6_3mc)", "Ga on C's site in different crystals"], "results": {"r²SCAN": {"method": {"name": "r²SCAN supercell at one k-point, searched from several starting structures in PBEsol, corrected for its size, and set against HSE06's band edges, with the energies of the states that are stable or nearly so from a larger supercell of 184 atoms", "program": "VASP 6.6.1 for the supercells and the alignment of the band edges, and our DFT code for the host's permittivities, gap in HSE06 and competing phases, with our own scripts for the search, the relaxations and the size correction", "known_error": "As it's run here, 23 levels of single acceptors were 0.20 eV from measured ones on average, or 48% of their mean depth, and mostly too deep. It gave no value for 1 more, which may be the harder ones. The tests of the method as it's run here weren't blind: the calculation, and our rules for which values count, were refined after results on those cases had been seen, though nothing was fitted to them. With earlier builds and no larger supercell, a blind test missed our pass mark on 15 acceptors, whose depths were 0.20 eV from measured ones on average (75% of the mean depth), and mostly too large. Formation energies were checked only for 8 interstitial 3d metals in Si, and were 0.43 eV (16%) from measured ones on average, and mostly too low.", "formation_energies": "They are VASP's, all lowered by 0.03 eV, which is our DFT code's difference from it on single points at a charge of 0, each with its own elements. That is because VASP's PAW files here are lighter."}, "values": {"host_band_gap_in_HSE06_eV": 3.14, "stable_charges": [3, 2, 1, 0, -1], "transition_levels": [{"charges": "+3/+2", "above_valence_band_eV": 0.12, "below_conduction_band_eV": 3.02}, {"charges": "+2/+1", "above_valence_band_eV": 0.72, "below_conduction_band_eV": 2.42}, {"charges": "+1/0", "above_valence_band_eV": 1.32, "below_conduction_band_eV": 1.82}, {"charges": "0/-1", "above_valence_band_eV": 1.8, "below_conduction_band_eV": 1.34}], "formation_energy_with_fermi_level_at_valence_band_top_eV": {"+5": 4.74, "+4": 4.22, "+3": 3.86, "+2": 3.98, "+1": 4.7, "0": 6.02, "-1": 7.82}, "formation_energy_with_fermi_level_in_mid_gap_eV": 6.02, "growth_for_these_energies": {"favours_the_defect": "most", "chemical_potentials_from_elements_at_0_K_eV": {"Ga": 0.0, "C": -0.59}, "in_equilibrium_with": ["elemental Ga", "elemental Si"]}, "unpaired_electrons": {"+3": 2, "+2": null, "+1": null, "0": 1, "-1": 0}, "capture_of_a_carrier": {"charge_before": -1, "captures": "hole", "zero_phonon_line_eV": 1.8, "relaxation_energy_eV": 0.34, "mean_phonon_energy_meV": 81, "huang_rhys_factor": 4.2, "classical_barrier_to_nonradiative_capture_eV": 1.58, "emission_peak_if_radiative_eV": 1.46, "emission_width_at_300_K_eV": 0.41}}, "bader_charges": {"method": "Bader's partition of r²SCAN's density in our DFT code, on VASP's structures and spins, in units of e. They are usually much smaller than formal charges.", "doubt": "For this defect, or for many in silicon, our DFT code warned of the partition, or left some electrons in basins without a nucleus. So all these charges may be far off.", "by_the_cell's_charge": {"+3": {"guest": -0.3, "atom_that_it_replaces": -2.89, "nearest_neighbours": [{"element": "Si", "count": 4, "mean_charge": 2.52, "in_the_perfect_crystal": 2.89}]}, "+2": {"guest": -0.41, "atom_that_it_replaces": -2.89, "nearest_neighbours": [{"element": "Si", "count": 4, "mean_charge": 2.46, "in_the_perfect_crystal": 2.89}]}, "+1": {"guest": -0.77, "atom_that_it_replaces": -2.89, "nearest_neighbours": [{"element": "Si", "count": 4, "mean_charge": 2.44, "in_the_perfect_crystal": 2.89}]}, "0": {"guest": -0.71, "atom_that_it_replaces": -2.89, "nearest_neighbours": [{"element": "Si", "count": 4, "mean_charge": 2.31, "in_the_perfect_crystal": 2.89}]}, "−1": {"guest": -0.75, "atom_that_it_replaces": -2.89, "nearest_neighbours": [{"element": "Si", "count": 4, "mean_charge": 2.21, "in_the_perfect_crystal": 2.89}]}}}, "second_code": {"method": "Our DFT code repeated the stable states in r²SCAN as single points on VASP's structures and spins, with its own PAW files and its own energies of the elements. It then searched each for a lower electronic state, with the spin free and the atoms held. The structures, the band edges, any change in a larger supercell and any hydrogen-like estimate are taken from the first calculation, so those aren't checked.", "levels_above_valence_band": {"(+3/+2)": {"VASP_eV": 0.12, "dft_eV": 0.15, "difference_as_percent_of_the_gap": 0.8}, "(+2/+1)": {"VASP_eV": 0.72, "dft_eV": 0.73, "difference_as_percent_of_the_gap": 0.2}, "(+1/0)": {"VASP_eV": 1.32, "dft_eV": 1.31, "difference_as_percent_of_the_gap": -0.1}, "(0/−1)": {"VASP_eV": 1.8, "dft_eV": 1.79, "difference_as_percent_of_the_gap": -0.4}}, "formation_energy_from_the_elements_in_mid_gap": {"VASP_eV": 6.63, "dft_eV": 6.61, "difference_as_percent": -0.4}, "search_by_charge": {"+3": "It found no state more than 0.05 eV lower.", "+2": "It found no state more than 0.05 eV lower.", "+1": "It found no state more than 0.05 eV lower.", "0": "It found no state more than 0.05 eV lower.", "−1": "It found no state more than 0.05 eV lower."}}, "g0w0": {"method": "Our DFT code ran G₀W₀ from r²SCAN, without spin–orbit coupling, on the host's own cell, with a k-mesh of 6×6×2, and on the defect's closed shells, with the supercell's 96 sites and one k-point. A closed shell's quasiparticle gives the level with the atoms held, and our own code corrects that for the cell's size, taking its charge as a point. VASP's energy of the relaxation that follows is added where an electron leaves, and subtracted where one arrives. A level that takes several electrons at once is the mean of its steps. These levels weren't converged in the cell's size or checked against measurements, and a d or f level can depend strongly on the functional from which G₀W₀ starts.", "host's_gap_eV": 3.47, "levels": {"(0/−1)": {"r²SCAN's_level_as_percent_of_HSE06's_gap": 57, "G₀W₀'s_level_above_its_valence_band_eV": 1.79, "as_percent_of_its_gap": 52, "steps": [{"from_charge": -1, "to_charge": 0, "G₀W₀'s_level_with_the_atoms_held_eV": 1.51, "r²SCAN's_relaxation_energy_eV": 0.34, "change_in_a_larger_supercell_eV": -0.06}]}}}}, "HSE06": {"method": {"name": "HSE06 supercell at one k-point, with the atoms relaxed from where r²SCAN left them after a search in PBEsol, and corrected for its size, with r²SCAN's changes of energy in a larger supercell of 184 atoms", "program": "Our DFT code, after the semilocal runs in VASP 6.6.1, with our own scripts for the search, the relaxations and the size correction", "known_error": "As it's run here, 22 levels of single acceptors were 0.12 eV from measured ones on average, or 29% of their mean depth. It gave no value for 2 more, which may be the harder ones. The tests of the method as it's run here weren't blind: the calculation, and our rules for which values count, were refined after results on those cases had been seen, though nothing was fitted to them."}, "values": {"host_band_gap_eV": 3.14, "stable_charges": [2, 1, 0, -1], "transition_levels": [{"charges": "+2/+1", "above_valence_band_eV": 0.59, "below_conduction_band_eV": 2.55}, {"charges": "+1/0", "above_valence_band_eV": 1.19, "below_conduction_band_eV": 1.95}, {"charges": "0/-1", "above_valence_band_eV": 1.65, "below_conduction_band_eV": 1.49}]}}, "DD-RSH-CAM": {"method": {"name": "DD-RSH-CAM supercell at one k-point, with the atoms relaxed from where r²SCAN left them after a search in PBEsol, and corrected for its size, with r²SCAN's changes of energy in a larger supercell of 184 atoms", "program": "Our DFT code, after the semilocal runs in VASP 6.6.1, with our own scripts for the search, the relaxations and the size correction", "known_error": "As it's run here, 20 levels of single acceptors were 0.53 eV from measured ones on average, or 122% of their mean depth, and mostly too deep. We count that as a miss. It gave no value for 4 more, which may be the harder ones. The tests of the method as it's run here weren't blind: the calculation, and our rules for which values count, were refined after results on those cases had been seen, though nothing was fitted to them."}, "values": {"host_band_gap_eV": 3.34, "stable_charges": [3, 2, 1, 0, -1], "transition_levels": [{"charges": "+3/+2", "above_valence_band_eV": 0.16, "below_conduction_band_eV": 3.18}, {"charges": "+2/+1", "above_valence_band_eV": 0.78, "below_conduction_band_eV": 2.55}, {"charges": "+1/0", "above_valence_band_eV": 1.38, "below_conduction_band_eV": 1.96}, {"charges": "0/-1", "above_valence_band_eV": 1.84, "below_conduction_band_eV": 1.5}], "capture_of_a_carrier": {"charge_before": -1, "captures": "hole", "zero_phonon_line_eV": 1.84, "relaxation_energy_eV": 0.37, "mean_phonon_energy_meV": 82, "huang_rhys_factor": 4.5, "classical_barrier_to_nonradiative_capture_eV": 1.45, "emission_peak_if_radiative_eV": 1.47, "emission_width_at_300_K_eV": 0.43}}}}, "formation_energy_from_the_elements_in_mid_gap": {"about": "The guest comes from its element at 0 K, and any atom that it replaces returns to its own, so no compound limits their chemical potentials. The Fermi level is in the middle of HSE06's gap, and each method has its own lowest charge there. The elements have r²SCAN's structures and magnetic orders in each method, but for weak moments and moves worth under 0.05 eV, and any change that r²SCAN found in a larger supercell is added in each. Unless it's noted otherwise, the r²SCAN and rev-vdW-DF2 values are VASP's, shifted by our DFT code's difference from it on single points in r²SCAN. The HSE06 value comes from the same code and supercells as its levels, with no dispersion forces. The rev-vdW-DF2 value comes from single points in VASP on r²SCAN's structures and spins, at each charge within 0.5 eV of the lowest in r²SCAN. HSE06's and rev-vdW-DF2's formation energies haven't been checked against measurements.", "r²SCAN": {"program": "VASP, shifted towards our DFT code", "charge": 0, "energy_eV": 6.61}, "HSE06": {"program": "our DFT code", "charge": 0, "energy_eV": 6.7, "by_charge_with_fermi_level_at_valence_band_top_eV": {"+2": 4.92, "+1": 5.51, "0": 6.7, "−1": 8.35}}, "rev-vdW-DF2": {"program": "VASP, shifted towards our DFT code", "charge": 0, "energy_eV": 6.4}, "agreement": {"on_the_sign": "they agree", "spread_eV": 0.3, "spread_as_percent_of_the_mean_size": 5}}, "explaining_quantities": {"about": "These are for the first supercell, and the charges that came out stable, except those whose energy is only an estimate. Each functional relaxes from the last one's structure, and stops once it's predicted to gain under 8 meV more (16 in r²SCAN, after its first step), so distances may be a few hundredths of an Å off its own minimum, or still the last one's. One k-point can split bonds that should be equal, by as much as 6% for a soft centre in a narrow gap, and so a splitting of that size doesn't show a real distortion. A guest's move off its site may be false too. Orbitals are Kohn–Sham ones at the supercell's one k-point, which misses the band edges, and count from that functional's own valence-band top with no correction for the cell's charge, so they aren't transition levels. The nearest atoms needn't all be bonded.", "host_band_edges_on_r²SCAN's_structure_with_the_mean_potentials_aligned": {"r²SCAN": {"valence_band_top_eV": 0.0, "conduction_band_bottom_eV": 2.61}, "HSE06": {"valence_band_top_eV": -0.48, "conduction_band_bottom_eV": 2.66}}, "host_static_permittivity_in_r²SCAN_principal_values": [9.8, 9.8, 10.4], "r²SCAN": {"moments_and_shares": "within VASP's atomic spheres", "nearest_atoms_of_the_replaced_atom_Å": {"Si": [1.88, 1.88, 1.88, 1.89]}, "by_charge": {"+3": {"nearest_atoms_Å": {"Si": [2.23, 2.24, 2.29, 2.31]}, "guest_off_its_site_Å": 0.06, "largest_move_of_a_host_atom_Å": 0.39, "the_cell's_moment_μB": 2, "moment_on_the_guest_μB": 0.45, "highest_filled_orbital": {"eV": 0.0, "percent_on_the_guest": 27}, "lowest_empty_orbital": {"eV": 0.57, "percent_on_the_guest": 29}}, "+2": {"is_settled": false, "nearest_atoms_Å": {"Si": [2.24, 2.24, 2.25, 2.25]}, "guest_off_its_site_Å": 0.01, "largest_move_of_a_host_atom_Å": 0.37, "the_cell's_moment_μB": 3, "moment_on_the_guest_μB": 0.65, "highest_filled_orbital": {"eV": 0.26, "percent_on_the_guest": 25}, "lowest_empty_orbital": {"eV": 0.87, "percent_on_the_guest": 32}}, "+1": {"is_settled": false, "nearest_atoms_Å": {"Si": [2.16, 2.22, 2.22, 2.23]}, "guest_off_its_site_Å": 0.07, "largest_move_of_a_host_atom_Å": 0.33, "the_cell's_moment_μB": 2, "moment_on_the_guest_μB": 0.44, "highest_filled_orbital": {"eV": 0.54, "percent_on_the_guest": 32}, "lowest_empty_orbital": {"eV": 1.11, "percent_on_the_guest": 34}}, "0": {"nearest_atoms_Å": {"Si": [2.15, 2.16, 2.18, 2.19]}, "guest_off_its_site_Å": 0.04, "largest_move_of_a_host_atom_Å": 0.3, "the_cell's_moment_μB": 1, "moment_on_the_guest_μB": 0.23, "highest_filled_orbital": {"eV": 0.77, "percent_on_the_guest": 34}, "lowest_empty_orbital": {"eV": 1.38, "percent_on_the_guest": 34}}, "-1": {"nearest_atoms_Å": {"Si": [2.13, 2.13, 2.13, 2.15]}, "guest_off_its_site_Å": 0.0, "largest_move_of_a_host_atom_Å": 0.26, "the_cell's_moment_μB": 0, "highest_filled_orbital": {"eV": 1.1, "percent_on_the_guest": 33}, "lowest_empty_orbital": {"eV": 3.02, "percent_on_the_guest": 4}}}}, "HSE06": {"moments_and_shares": "Hirshfeld's and Voronoi's, in our DFT code", "nearest_atoms_of_the_replaced_atom_Å": {"Si": [1.88, 1.88, 1.88, 1.89]}, "by_charge": {"+2": {"nearest_atoms_Å": {"Si": [2.26, 2.26, 2.26, 2.27]}, "guest_off_its_site_Å": 0.01, "largest_move_of_a_host_atom_Å": 0.39, "the_cell's_moment_μB": 3, "moment_on_the_guest_μB": 0.74, "highest_filled_orbital": {"eV": 0.33, "percent_on_the_guest": 18}, "lowest_empty_orbital": {"eV": 1.47, "percent_on_the_guest": 22}}, "+1": {"nearest_atoms_Å": {"Si": [2.17, 2.25, 2.25, 2.26]}, "guest_off_its_site_Å": 0.08, "largest_move_of_a_host_atom_Å": 0.36, "the_cell's_moment_μB": 2, "moment_on_the_guest_μB": 0.49, "highest_filled_orbital": {"eV": 0.68, "percent_on_the_guest": 22}, "lowest_empty_orbital": {"eV": 1.77, "percent_on_the_guest": 24}}, "0": {"nearest_atoms_Å": {"Si": [2.15, 2.17, 2.2, 2.21]}, "guest_off_its_site_Å": 0.05, "largest_move_of_a_host_atom_Å": 0.31, "the_cell's_moment_μB": 1, "moment_on_the_guest_μB": 0.25, "highest_filled_orbital": {"eV": 0.86, "percent_on_the_guest": 23}, "lowest_empty_orbital": {"eV": 1.97, "percent_on_the_guest": 23}}, "-1": {"nearest_atoms_Å": {"Si": [2.15, 2.15, 2.15, 2.17]}, "guest_off_its_site_Å": 0.0, "largest_move_of_a_host_atom_Å": 0.28, "the_cell's_moment_μB": 0, "highest_filled_orbital": {"eV": 1.18, "percent_on_the_guest": 22}, "lowest_empty_orbital": {"eV": 3.55, "percent_on_the_guest": 1}}}}, "DD-RSH-CAM": {"moments_and_shares": "Hirshfeld's and Voronoi's, in our DFT code", "nearest_atoms_of_the_replaced_atom_Å": {"Si": [1.88, 1.88, 1.88, 1.89]}, "by_charge": {"+3": {"nearest_atoms_Å": {"Si": [2.27, 2.28, 2.34, 2.38]}, "guest_off_its_site_Å": 0.08, "largest_move_of_a_host_atom_Å": 0.44, "the_cell's_moment_μB": 2, "moment_on_the_guest_μB": 0.5, "highest_filled_orbital": {"eV": 0.22, "percent_on_the_guest": 21}, "lowest_empty_orbital": {"eV": 1.58, "percent_on_the_guest": 22}}, "+2": {"nearest_atoms_Å": {"Si": [2.26, 2.26, 2.27, 2.28]}, "guest_off_its_site_Å": 0.01, "largest_move_of_a_host_atom_Å": 0.4, "the_cell's_moment_μB": 3, "moment_on_the_guest_μB": 0.73, "highest_filled_orbital": {"eV": 0.37, "percent_on_the_guest": 18}, "lowest_empty_orbital": {"eV": 1.77, "percent_on_the_guest": 22}}, "+1": {"nearest_atoms_Å": {"Si": [2.18, 2.24, 2.25, 2.26]}, "guest_off_its_site_Å": 0.07, "largest_move_of_a_host_atom_Å": 0.35, "the_cell's_moment_μB": 2, "moment_on_the_guest_μB": 0.49, "highest_filled_orbital": {"eV": 0.7, "percent_on_the_guest": 22}, "lowest_empty_orbital": {"eV": 2.02, "percent_on_the_guest": 23}}, "0": {"nearest_atoms_Å": {"Si": [2.16, 2.18, 2.21, 2.22]}, "guest_off_its_site_Å": 0.05, "largest_move_of_a_host_atom_Å": 0.32, "the_cell's_moment_μB": 1, "moment_on_the_guest_μB": 0.24, "highest_filled_orbital": {"eV": 0.92, "percent_on_the_guest": 23}, "lowest_empty_orbital": {"eV": 2.28, "percent_on_the_guest": 23}}, "-1": {"nearest_atoms_Å": {"Si": [2.15, 2.15, 2.15, 2.17]}, "guest_off_its_site_Å": 0.0, "largest_move_of_a_host_atom_Å": 0.28, "the_cell's_moment_μB": 0, "highest_filled_orbital": {"eV": 1.21, "percent_on_the_guest": 22}, "lowest_empty_orbital": {"eV": 3.76, "percent_on_the_guest": 1}}}}}, "structure": {"host": {"relaxed_in": "r²SCAN", "relaxed_by": "our DFT code", "cell": {"a": 3.078, "c": 10.077}, "sites": [["Si", "2a", 0, 0, 0], ["Si", "2b", "1/3", "2/3", 0.2501], ["C", "2a", 0, 0, 0.1874], ["C", "2b", "1/3", "2/3", 0.4381]], "starting_structure": "a calculated one from the Alexandria database"}, "defect_in_r²SCAN": {"supercell_vectors_Å": [[0.0, 0.0, 10.077], [9.233, 5.331, 0.0], [0.0, 10.662, 0.0]], "the_16_nearest_atoms_from_the_guest_by_charge_Å": {"+3": [["Si", 1.79, 1.06, 0.81], ["Si", -0.04, -0.01, -2.24], ["Si", -0.08, -2.13, 0.82], ["Si", -1.9, 1.03, 0.83], ["C", 1.5, -2.66, 0.04], ["C", -1.57, 2.65, 0.04], ["C", 3.09, -0.01, 0.04], ["C", 1.54, 0.9, -2.53], ["C", 1.53, 2.71, 0.04], ["C", -0.04, -1.83, -2.53], ["C", -1.61, 0.9, -2.53], ["C", 1.53, 0.9, 2.62], ["C", -3.16, -0.02, 0.04], ["C", -1.61, -2.72, 0.04], ["C", -0.04, -1.81, 2.62], ["C", -1.59, 0.88, 2.61]], "+2, not settled": [["Si", 0.0, -2.11, 0.75], ["Si", -1.83, 1.06, 0.75], ["Si", 1.83, 1.06, 0.76], ["Si", 0.0, 0.0, -2.25], ["C", -3.13, 0.0, 0.0], ["C", -1.56, -2.72, 0.0], ["C", 1.57, 2.71, 0.0], ["C", 3.14, 0.0, 0.0], ["C", -1.57, 2.72, 0.0], ["C", 1.57, -2.72, 0.0], ["C", 0.0, -1.81, 2.58], ["C", -1.56, 0.91, 2.58], ["C", 0.0, -1.82, -2.57], ["C", 1.58, 0.91, -2.57], ["C", -1.57, 0.91, -2.57], ["C", 1.57, 0.91, 2.58]], "+1, not settled": [["Si", 0.01, 0.01, -2.16], ["Si", 0.01, -2.06, 0.83], ["Si", -1.78, 1.04, 0.83], ["Si", 1.79, 1.04, 0.83], ["C", -3.12, 0.01, 0.06], ["C", -1.55, -2.7, 0.06], ["C", 1.57, -2.71, 0.06], ["C", -1.56, 2.71, 0.06], ["C", 1.57, 2.71, 0.06], ["C", 3.13, 0.0, 0.06], ["C", 0.01, -1.83, -2.55], ["C", -1.58, 0.92, -2.55], ["C", 1.6, 0.92, -2.55], ["C", 1.58, 0.91, 2.65], ["C", -1.57, 0.91, 2.66], ["C", 0.01, -1.82, 2.66]], "0": [["Si", 1.73, 1.02, 0.76], ["Si", -0.03, -0.01, -2.16], ["Si", -0.09, -2.04, 0.77], ["Si", -1.81, 0.96, 0.78], ["C", 1.51, -2.71, 0.03], ["C", -1.59, 2.67, 0.03], ["C", 3.13, 0.0, 0.03], ["C", 1.56, 2.73, 0.03], ["C", 1.56, 0.91, -2.58], ["C", -0.03, -1.84, -2.58], ["C", -1.62, 0.9, -2.58], ["C", 1.56, 0.91, 2.62], ["C", -3.19, -0.01, 0.03], ["C", -0.04, -1.84, 2.62], ["C", -1.62, -2.76, 0.03], ["C", -1.61, 0.89, 2.62]], "-1": [["Si", 0.0, -2.01, 0.71], ["Si", -1.74, 1.01, 0.71], ["Si", 1.74, 1.0, 0.71], ["Si", 0.0, 0.0, -2.15], ["C", 1.59, 2.74, 0.0], ["C", -3.17, 0.01, 0.0], ["C", -1.57, -2.75, 0.0], ["C", 3.17, 0.01, 0.0], ["C", 1.58, -2.75, 0.0], ["C", -1.6, 2.74, 0.0], ["C", 0.0, -1.84, 2.59], ["C", -1.59, 0.92, 2.59], ["C", 1.59, 0.92, 2.59], ["C", 1.58, 0.91, -2.61], ["C", 0.0, -1.83, -2.61], ["C", -1.58, 0.91, -2.61]]}}}, "notes": {"on all the methods": ["Charges from +5 to −1 were calculated, in a supercell of 96 atoms whose images lie 10.1 Å apart. There, at one mean-value k-point, away from Γ, VASP relaxed 93 defect structures with PBEsol, and then, with r²SCAN, the best at each charge that the defect held. A relaxation stops, often at its first step in the second functional, once it is predicted to gain under 4 meV more in the first or 8 meV in the second (16 after its first step), and that gain is counted. One that runs out of steps may have up to 50 meV left. The size correction (after Kumagai and Oba) uses a static permittivity of 9.8 to 10.4 by axis. Of the structures in PBEsol, 24 began from random distortions on the reported site, at charges of +4, +3, +2, +1, 0 and −1. Where PBEsol left other forms near the best there, the lowest few were relaxed in r²SCAN too. Last, three in PBEsol began from the best structure of a nearby charge. That stage found no clearly lower state that is counted. Each of two sites of C had its own search through the charges. The numbers here are for the site C2, on which the defect costs least in r²SCAN, to within 0.05 eV, at a charge of 0.", "The levels on the other site are only for information, and are from r²SCAN's energies in the first supercell, counted from HSE06's valence-band top. On C1 it costs 0.03 eV more in mid-gap, and has (+3/+2) at 0.15 eV; (+2/+1) at 0.73 eV; (+1/0) at 1.25 eV; (0/−1) at 1.83 eV.", "Only the nearest neighbours are listed, so longer bonds may be left out.", "An element's sites are numbered in the order in which the structure lists them.", "Every value leaves out spin–orbit coupling, which in r²SCAN hardly changes the host's gap.", "The host was relaxed with its symmetry kept. On a coarser k-mesh that both codes took, VASP's gap with the supercell's PAW files differs from our DFT code's in HSE06 by +0.004 eV (+0.1%), and in DD-RSH-CAM by +0.027 eV (+0.8%).", "DD-RSH-CAM's share of exact exchange comes from the electronic permittivity in r²SCAN, and wasn't made self-consistent. Fitted to the screening in the random-phase approximation on r²SCAN's bands, its inverse range is 1.45 Å⁻¹.", "The search can still miss a lower structure. In 91 settled defects of a random sample, twelve further random starting structures at each charge that they held lowered the least energy at some Fermi level by over 0.1 eV in 11, in r²SCAN's first supercell. The median of those falls was 0.4 eV (17% of the gap), and the largest 1.9 eV. Counting unstable charges too, 27 of 424 states fell by over 0.1 eV. This record's values include no such further random structures.", "To scale any error here, 0.1 eV is 3.2% of this crystal's gap in HSE06. The tests and other runs of ours that the methods' notes cite mostly used earlier builds of the programs."], "on r²SCAN": ["Aligned by the mean electrostatic potential, HSE06's valence-band top lies 0.48 eV below r²SCAN's, and its conduction-band bottom 0.05 eV above r²SCAN's, whose gap is 2.61 eV with the supercell's settings. Unless it is said below, a deep level stays put while those edges move, so its depth changes by that edge's shift.", "With r²SCAN, VASP also relaxed the states that are stable or nearly so in a larger supercell, of 184 atoms whose images lie 13.0 Å apart, and corrected them likewise. That changed their energies by −0.09 eV at +3, −0.09 eV at +2, −0.06 eV at +1, +0.03 eV at 0, +0.05 eV at 0 with the hole trapped and −0.03 eV at −1. The results include those changes, while the structures and the relaxation that follows a capture are the first cell's. Any other charge takes the change of the nearest one that was repeated without a trapped carrier. Counting from the valence-band top, the first cell alone gave (+3/+2) at 0.13 eV; (+2/+1) at 0.69 eV; (+1/0) at 1.23 eV; (0/−1) at 1.86 eV.", "At a charge of −1, it has 4 Si at 2.14 Å, where C had 4 Si at 1.89 Å. At a charge of 0, with one unpaired electron and 33% of the atoms' spin on one Ga, it has 4 Si at 2.15 to 2.19 Å, where C had 4 Si at 1.89 Å. At a charge of +1, with two unpaired electrons and 34% of the atoms' spin on one Ga, it has 4 Si at 2.16 to 2.23 Å, where C had 4 Si at 1.89 Å. At a charge of +2, with three unpaired electrons and 35% of the atoms' spin on one Ga, it has 4 Si at 2.25 Å, where C had 4 Si at 1.89 Å. At a charge of +3, with two unpaired electrons and 36% of the atoms' spin on one Ga, it has 4 Si at 2.23 to 2.31 Å, where C had 4 Si at 1.89 Å.", "At a charge of −1 the defect can capture a hole from the valence-band top, which frees 1.80 eV. The atoms then move, by 0.9 amu^½ Å in mass-weighted distance, and give 0.34 eV to phonons, so the emission peaks at 1.46 eV. Of that relaxation, 0.10 eV is the correction for the cell's size, mostly for the ions' polarisation beyond it. The motion and its forces are only those within the cell. By the forces that set off that motion, the phonons' mean energy is 81 meV, and so the Huang–Rhys factor is 4.2. That makes the band 0.39 eV wide at half its height in the cold, and 0.41 eV at 300 K. The two states' parabolas cross 1.6 eV up, which is the classical barrier to capture without light. Any error in HSE06's gap passes into these energies. Stiff modes rule the phonons' mean energy, so the Huang–Rhys factor is a lower bound. In our tests of an earlier version of this method in GaN, emission peaks were 0.15 to 0.9 eV too low, or 4 to 26% of its gap.", "The spin isn't settled, since in the first supercell, with one unpaired electron the charge of +2 lies only about 0.06 eV higher than with three; and with no unpaired electrons the charge of +1 lies only about 0.07 eV higher than with two. That near the valence-band top, and at so high a charge, (+3/+2) may not lie in the gap at all, given the error of the correction for the cell's size.", "The supercell's shape and volume were held, and the strain around this Ga reaches its images, so the formation energies may be too high or too low.", "At a charge of +5 and +4, where it isn't stable, the last carriers may be the band's own, which only so small a cell holds near the defect. The size correction reaches 4.8 eV in the first supercell, so the energy at a charge of +5, +4 and +3 is less sure. The level (+3/+2) lies inside r²SCAN's own valence band, and would leave the gap if it moved with that edge to HSE06's. HSE06 often makes so wide a gap too narrow, by a few tenths of an eV or, in the widest, by over 2 eV, so levels may lie further from one edge or both than is given, and one just inside the true gap may be missed. The edges' error also passes into the formation energies of charged states, and of those with a shallow or localised carrier.", "The chemical potentials rest on energies at 0 K in r²SCAN, by our DFT code, of the elements, the host and any competing phases, each relaxed within its symmetry and searched for lower magnetic states in small cells. Those phases were picked from lists of known and predicted crystals by earlier calculations and learned potentials' estimates, so one may have been missed. Unmeasured cells that seem to be only the host with a little of the guest weren't counted."], "on HSE06": ["Our DFT code then relaxed the perfect cell and ten of the defect's structures in HSE06, on the same lattice. The perfect cell's atoms hardly moved. The valence-band top and the gap of 3.14 eV are HSE06's by our DFT code for the crystal's own cell, whose atoms were relaxed likewise, but on a k-mesh and with its symmetry kept. That hardly changed the gap.", "At each structure's end our DFT code searched for a lower electronic state, with the net spin free. The atoms were held in that search, so it can miss a state that is lower only once they have moved. For the states that count it found none more than 0.03 eV lower.", "With r²SCAN, VASP also relaxed the states that are stable or nearly so in a larger supercell, of 184 atoms whose images lie 13.0 Å apart, and corrected them likewise. That changed their energies by −0.09 eV at +3, −0.09 eV at +2, −0.06 eV at +1, +0.03 eV at 0 and −0.03 eV at −1. HSE06 wasn't run in that cell, and its energies at those charges are given the same changes. Any other charge takes the change of the nearest one that was repeated without a trapped carrier. Where its own hole is spread and not trapped, that state takes the change of the one without it.", "Counting from the valence-band top, the study from r²SCAN's energies, in the same gap, has (+3/+2) at 0.12 eV; (+2/+1) at 0.72 eV; (+1/0) at 1.32 eV; (0/−1) at 1.80 eV.", "At a charge of −1, it has 4 Si at 2.15 Å, where C had 4 Si at 1.89 Å. At a charge of 0, with one unpaired electron and 52% of the atoms' spin on one Ga and two Si, it has 4 Si at 2.15 to 2.21 Å, where C had 4 Si at 1.89 Å. At a charge of +1, with two unpaired electrons and 35% of the atoms' spin on one Ga and one Si, it has 4 Si at 2.17 to 2.26 Å, where C had 4 Si at 1.89 Å. At a charge of +2, with three unpaired electrons, it has 4 Si at 2.26 Å, where C had 4 Si at 1.89 Å.", "At a charge of +5 it can rearrange, but the best such structure that was found misses being stable by 0.73 eV where it comes nearest: it has 3 C at 2.12 Å and 3 Si at 2.34 Å, where C had 4 Si at 1.89 Å (of which 1 Si is now 3.49 Å away), and lies 1.3 Å off the site.", "The defect's own relaxation in HSE06 gained 0.05 eV at +5, 0.07 eV at +4, 0.06 eV at +3, 0.01 eV at +2, 0.01 eV at +1, 0.01 eV at 0 and 0.00 eV at −1.", "The atoms then move, by 0.9 amu^½ Å in mass-weighted distance, and give 0.35 eV to phonons, so the emission peaks at 1.30 eV. Of that relaxation, 0.10 eV is the correction for the cell's size, mostly for the ions' polarisation beyond it. The motion and its forces are only those within the cell. By the forces that set off that motion, the phonons' mean energy is 83 meV, and so the Huang–Rhys factor is 4.2. That makes the band 0.40 eV wide at half its height in the cold, and 0.42 eV at 300 K. The two states' parabolas cross 1.2 eV up, which is the classical barrier to capture without light. Any error in HSE06's gap passes into these energies. Stiff modes rule the phonons' mean energy, so the Huang–Rhys factor is a lower bound. This hybrid's light, as it's calculated here, wasn't checked against measurement.", "HSE06 often makes so wide a gap too narrow, by a few tenths of an eV or, in the widest, by over 2 eV, so levels may lie further from one edge or both than is given, and one just inside the true gap may be missed."], "on DD-RSH-CAM": ["Our DFT code then relaxed the perfect cell and ten of the defect's structures in DD-RSH-CAM, on the same lattice. The perfect cell's atoms hardly moved. The valence-band top and the gap of 3.34 eV are DD-RSH-CAM's by our DFT code for the crystal's own cell, whose atoms were relaxed likewise, but on a k-mesh and with its symmetry kept. That hardly changed the gap. DD-RSH-CAM's share of exact exchange falls from 100% at short range to 15% at long range, which is the inverse of the crystal's electronic permittivity, and is half way between at 0.3 Å.", "At each structure's end our DFT code searched for a lower electronic state, with the net spin free. The atoms were held in that search, so it can miss a state that is lower only once they have moved. For the states that count it found none more than 0.03 eV lower.", "With r²SCAN, VASP also relaxed the states that are stable or nearly so in a larger supercell, of 184 atoms whose images lie 13.0 Å apart, and corrected them likewise. That changed their energies by −0.09 eV at +3, −0.09 eV at +2, −0.06 eV at +1, +0.03 eV at 0 and −0.03 eV at −1. DD-RSH-CAM wasn't run in that cell, and its energies at those charges are given the same changes. Any other charge takes the change of the nearest one that was repeated without a trapped carrier. Where its own hole is spread and not trapped, that state takes the change of the one without it.", "As the Fermi level rises through the gap, the defect's charge goes from +3 to +2, then +1, then 0, then −1. (+3/+2) lies 0.16 eV above the valence-band top and 3.18 eV below the conduction-band bottom. (+2/+1) lies 0.78 eV above the valence-band top and 2.55 eV below the conduction-band bottom. (+1/0) lies 1.38 eV above the valence-band top and 1.96 eV below the conduction-band bottom. (0/−1) lies 1.84 eV above the valence-band top and 1.50 eV below the conduction-band bottom.", "Counting from the valence-band top, the study from r²SCAN's energies, in HSE06's gap of 3.1 eV, has (+3/+2) at 0.12 eV; (+2/+1) at 0.72 eV; (+1/0) at 1.32 eV; (0/−1) at 1.80 eV. That puts (+3/+2) 3.02 eV, (+2/+1) 2.42 eV, (+1/0) 1.82 eV and (0/−1) 1.34 eV below HSE06's conduction-band bottom.", "At a charge of −1, it has 4 Si at 2.15 Å, where C had 4 Si at 1.89 Å. At a charge of 0, with one unpaired electron and 52% of the atoms' spin on one Ga and two Si, it has 4 Si at 2.16 to 2.22 Å, where C had 4 Si at 1.89 Å. At a charge of +1, with two unpaired electrons and 35% of the atoms' spin on one Ga and one Si, it has 4 Si at 2.18 to 2.26 Å, where C had 4 Si at 1.89 Å. At a charge of +2, with three unpaired electrons, it has 4 Si at 2.27 Å, where C had 4 Si at 1.89 Å. At a charge of +3, with two unpaired electrons, it has 4 Si at 2.27 to 2.38 Å, where C had 4 Si at 1.89 Å.", "At a charge of +5 it can rearrange, but the best such structure that was found misses being stable by 0.34 eV where it comes nearest: it has 3 C at 2.12 Å and 3 Si at 2.35 Å, where C had 4 Si at 1.89 Å (of which 1 Si is now 3.48 Å away), and lies 1.3 Å off the site.", "The defect's own relaxation in DD-RSH-CAM gained 0.05 eV at +5, 0.09 eV at +4, 0.08 eV at +3, 0.02 eV at +2, 0.02 eV at +1, 0.02 eV at 0 and 0.02 eV at −1.", "At a charge of −1 the defect can capture a hole from the valence-band top, which frees 1.84 eV. The atoms then move, by 0.9 amu^½ Å in mass-weighted distance, and give 0.37 eV to phonons, so the emission peaks at 1.47 eV. Of that relaxation, 0.10 eV is the correction for the cell's size, mostly for the ions' polarisation beyond it. The motion and its forces are only those within the cell. By the forces that set off that motion, the phonons' mean energy is 82 meV, and so the Huang–Rhys factor is 4.5. That makes the band 0.41 eV wide at half its height in the cold, and 0.43 eV at 300 K. The two states' parabolas cross 1.5 eV up, which is the classical barrier to capture without light. Any error in DD-RSH-CAM's gap passes into these energies. Stiff modes rule the phonons' mean energy, so the Huang–Rhys factor is a lower bound. This hybrid's light, as it's calculated here, wasn't checked against measurement.", "That near the valence-band top, and at so high a charge, (+3/+2) may not lie in the gap at all, given the error of the correction for the cell's size."]}, "run_times": ["HSE06 single point, with a search for lower states, in our DFT code (96 atoms): 147 s on 8 vCPUs (AMD EPYC).", "HSE06 relaxation, with a search for lower states, in our DFT code, 2 runs (96 atoms): 65 to 1,862 s each on 8 vCPUs (AMD EPYC, Intel Xeon).", "HSE06 band edges of the host in our DFT code, 2 runs (8 atoms): 6 to 9 s each on 16 vCPUs (AMD EPYC).", "HSE06 relaxation of the host's own cell in our DFT code (8 atoms): 11 s on 8 vCPUs (AMD EPYC).", "HSE06 relaxation, with a search for lower states, in our DFT code, 10 runs (96 atoms): 11 to 28 s each on one H200.", "DD-RSH-CAM single point, with a search for lower states, in our DFT code (96 atoms): 237 s on 8 vCPUs (AMD EPYC).", "DD-RSH-CAM relaxation, with a search for lower states, in our DFT code, 2 runs (96 atoms): 75 to 1,766 s each on 8 vCPUs (AMD EPYC).", "DD-RSH-CAM band edges of the host in our DFT code, 2 runs (8 atoms): 7 to 9 s each on 16 vCPUs (AMD EPYC).", "DD-RSH-CAM relaxation of the host's own cell in our DFT code (8 atoms): 19 s on 8 vCPUs (AMD EPYC).", "DD-RSH-CAM relaxation, with a search for lower states, in our DFT code, 10 runs (96 atoms): 17 to 45 s each on one H200.", "HSE06 single point, with a search for lower states, in our DFT code (96 atoms): 14 s on one H200.", "DD-RSH-CAM single point, with a search for lower states, in our DFT code (96 atoms): 28 s on one H200.", "HSE06 single point of a reference in our DFT code, 2 runs (4 atoms): 16 to 28 s each on 8 vCPUs (AMD EPYC).", "r²SCAN single point, with a search for lower states, in our DFT code, 6 runs (96 atoms): 32 to 251 s each on 8 vCPUs (AMD EPYC, Intel Xeon).", "r²SCAN single point of a reference in our DFT code, 2 runs (4 atoms): 4 s each on 8 vCPUs (AMD EPYC).", "G₀W₀ of the host in our DFT code (8 atoms): 7 s on 16 vCPUs (AMD EPYC).", "G₀W₀ of a doped supercell in our DFT code (96 atoms): 61 s on 16 vCPUs (AMD EPYC)."]}